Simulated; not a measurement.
{"material": "amorphous Ga₁₅Sb₁₀Te₇₅", "family": "chalcogenide glasses", "design": {"Ge": 0, "As": 0, "Sb": 10, "Si": 0, "Ga": 15, "chalcogens": {"Te": 100}}, "nominal_atomic_percent": {"Ga": 15, "Sb": 10, "Te": 75.0}, "method": "One small cell of this glass, which a learned potential quenched from the melt. r²SCAN-D3 in the DFT code relaxed the atoms without spin, in a cell whose volume the potential had set, and HSE06 was run on the result. A gap lies between a cell's highest filled and lowest empty levels at Γ. The gap without tail states leaves about four orbitals per hundred atoms out of each band. The formation energy is from the elements' crystals, with no correction. The quench is many orders of magnitude faster than any real melt's, and the glass has no hydrogen or pores, so a deposited film may be denser or lighter. This composition may crystallise or unmix when it is really melted. In tests r²SCAN-D3 lowered the potential's resting cells by 20 to 75 meV/atom, so the potential's structures are approximate. No glass with Sb and without Ge was compared with measurements. In such selenides this potential has given Sb four Se at 2.72 Å, where measured Ge–Ga–Sb–Se glasses have three at 2.58 Å, so this network may be its artefact.", "check_against_measurements": "None of these values has been checked against measurements.", "atoms_in_the_cell": {"Ga": 12, "Sb": 8, "Te": 60}, "shows_crystalline_order": false, "formation_energy_ev_per_atom": -0.064, "r2scan_gap_ev": 0.358, "r2scan_gap_without_tail_states_ev": 0.943, "hse06_gap_ev": 0.56, "hse06_gap_without_tail_states_ev": 1.253, "relaxation": {"converged": true, "steps": 14, "energy_change_ev": -2.98, "largest_force_left_ev_per_angstrom": 0.034}, "structure_from_the_learned_potential": {"cubic_cell_side_angstrom": 14.059, "positions_angstrom": {"Ga": [[1.002, 10.367, 9.971], [4.088, 7.746, 1.305], [6.756, 1.781, 9.373], [3.641, 3.836, 3.136], [12.18, 8.699, 11.79], [1.257, 10.379, 2.928], [9.31, 6.496, 13.386], [9.273, 12.903, 3.708], [6.274, 8.794, 7.187], [9.553, 4.471, 10.322], [1.418, 2.706, 10.737], [3.552, 6.51, 5.039]], "Sb": [[13.402, 4.746, 4.309], [14.041, 13.429, 8.14], [14.015, 12.863, 12.392], [9.463, 3.785, 4.071], [5.475, 0.992, 4.759], [3.207, 3.372, 7.016], [6.876, 12.421, 7.294], [11.259, 9.102, 3.347]], "Te": [[4.779, 0.823, 7.9], [11.146, 13.59, 0.077], [4.176, 7.761, 12.749], [10.429, 13.744, 7.956], [13.594, 8.759, 1.817], [3.695, 10.233, 1.977], [11.562, 11.751, 4.36], [0.444, 9.827, 12.502], [5.662, 0.595, 1.843], [10.069, 10.987, 0.266], [6.86, 6.33, 7.929], [8.522, 10.117, 6.925], [11.998, 0.672, 10.034], [2.45, 1.911, 4.517], [1.523, 5.373, 10.635], [10.174, 6.851, 6.823], [4.817, 3.029, 0.976], [8.517, 4.119, 0.189], [13.561, 2.075, 12.479], [13.473, 1.974, 3.238], [8.259, 8.266, 1.004], [1.982, 13.37, 0.243], [4.799, 12.003, 12.416], [12.336, 7.609, 9.388], [0.703, 3.283, 0.656], [8.563, 3.242, 8.197], [8.049, 13.647, 10.262], [5.593, 3.47, 11.167], [1.622, 5.818, 6.653], [11.344, 4.947, 2.347], [6.344, 6.493, 1.953], [10.326, 10.528, 11.623], [5.382, 4.543, 5.043], [12.084, 0.824, 5.617], [4.941, 10.295, 8.892], [9.627, 0.808, 1.985], [8.338, 6.667, 11.006], [4.538, 5.501, 9.27], [5.319, 12.139, 4.779], [9.73, 2.687, 12.266], [12.901, 10.721, 8.564], [12.528, 7.794, 5.555], [1.971, 5.536, 13.326], [7.355, 11.296, 2.94], [6.884, 13.74, 12.876], [8.558, 6.459, 4.592], [11.89, 6.717, 13.456], [1.058, 10.149, 5.546], [11.48, 3.667, 6.2], [8.298, 0.481, 5.627], [2.712, 8.667, 8.972], [6.256, 9.647, 12.538], [2.327, 6.151, 2.66], [4.783, 8.759, 5.049], [3.598, 1.558, 11.615], [2.195, 12.524, 6.282], [0.325, 12.8, 2.355], [12.133, 4.899, 9.932], [1.937, 12.857, 10.245], [0.724, 2.355, 8.228]]}}, "structure_relaxed_by_dft": {"cubic_cell_side_angstrom": 14.059, "positions_angstrom": {"Ga": [[0.994, 10.181, 10.125], [4.202, 7.633, 1.158], [6.884, 1.816, 9.126], [3.638, 3.797, 2.876], [12.069, 8.716, 12.124], [1.253, 10.231, 2.961], [9.158, 6.711, 13.282], [9.398, 12.921, 3.663], [6.111, 8.851, 7.19], [9.54, 4.501, 10.518], [1.662, 2.441, 10.674], [3.44, 6.456, 4.931]], "Sb": [[13.171, 4.794, 3.987], [14.05, 13.162, 8.355], [0.276, 12.753, 12.81], [9.3, 3.982, 4.895], [5.438, 1.191, 4.367], [3.153, 3.254, 6.814], [6.573, 12.379, 6.842], [11.094, 9.025, 3.581]], "Te": [[4.914, 0.987, 7.618], [10.617, 14.023, 13.881], [4.234, 7.238, 12.597], [10.542, 14.052, 7.884], [13.606, 8.3, 2.51], [3.366, 10.056, 1.462], [11.61, 11.693, 4.459], [0.451, 9.682, 12.658], [6.122, 0.966, 1.544], [10.964, 11.329, 0.497], [6.79, 6.373, 7.661], [8.253, 10.169, 6.47], [12.094, 0.147, 10.212], [2.384, 1.795, 4.098], [1.6, 5.111, 10.373], [10.492, 7.232, 7.698], [4.507, 2.991, 0.619], [7.871, 4.775, 0.401], [13.693, 1.977, 12.34], [13.438, 2.001, 2.984], [7.985, 8.847, 0.378], [2.287, 13.488, 0.523], [4.92, 11.591, 12.916], [12.571, 7.407, 9.77], [0.605, 3.479, 0.46], [8.827, 3.332, 8.278], [7.906, 13.552, 9.975], [5.868, 3.312, 11.118], [1.539, 5.85, 6.548], [10.662, 5.059, 2.642], [6.603, 7.205, 2.192], [10.063, 10.434, 12.104], [5.386, 4.651, 4.666], [12.128, 1.033, 5.868], [4.971, 10.16, 9.193], [10.199, 1.084, 2.29], [8.537, 6.882, 10.751], [4.216, 4.984, 9.176], [5.142, 12.337, 4.259], [8.755, 2.913, 12.531], [13.083, 10.445, 8.476], [12.454, 7.66, 5.664], [1.563, 5.853, 13.065], [7.359, 11.756, 2.525], [7.111, 13.218, 12.613], [8.548, 6.661, 5.472], [11.635, 6.928, 13.923], [1.8, 9.964, 5.632], [11.774, 3.886, 6.374], [8.271, 0.271, 5.617], [2.754, 8.582, 9.056], [6.277, 9.23, 12.04], [2.387, 6.106, 2.416], [4.518, 8.924, 4.989], [3.896, 1.276, 11.368], [2.34, 12.571, 6.188], [0.307, 12.608, 2.338], [12.186, 4.747, 10.543], [1.958, 12.702, 10.41], [0.879, 2.154, 8.19]]}}, "run_times": ["a learned potential's quench at 0.5 K/ps in LAMMPS, 4 melts to a run, 4 runs (400 atoms): 6,048 to 6,123 s each on 4 vCPUs (AMD EPYC).", "a learned potential's quench of 6 small cells in LAMMPS (80 atoms): 188 s on 4 vCPUs (AMD EPYC).", "r²SCAN-D3 relaxation, 6 runs (80 atoms): 252 to 566 s each on 16 vCPUs (AMD EPYC, Intel Xeon).", "r²SCAN-D3 single point, 6 runs (80 atoms): 11 to 28 s each on 16 vCPUs (AMD EPYC, Intel Xeon).", "HSE06 single point, 6 runs (80 atoms): 36 to 145 s each on 16 vCPUs (AMD EPYC, Intel Xeon)."]}